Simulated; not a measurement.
{"formula": "Ti2InC", "space_group": "P6_3/mmc", "property": "a first look at the mean thermal expansion and, from orthorhombic up, each axis's", "method": {"name": "quasi-harmonic phonons in a learned potential, starting from the crystal as relaxed in r²SCAN", "program": "the learned potential PET-OMAD", "settings": {"potential": "PET-OMAD"}, "run_in": "PET-OMAD", "by_quantity": ["bulk modulus: PET-OMAD, Reuss's bound at 300 K, on a structure that the potential relaxed and DFT didn't", "Grüneisen parameter: PET-OMAD, quasi-harmonic to first order, on a structure that the potential relaxed and DFT didn't, at 300 K", "heat capacity: PET-OMAD, quasi-harmonic to first order, at constant pressure, on a structure that the potential relaxed and DFT didn't, at 300 K", "linear thermal expansion: PET-OMAD, quasi-harmonic to first order, on a structure that the potential relaxed and DFT didn't, at 300 K; a mean over directions", "mean linear thermal expansion: PET-OMAD, quasi-harmonic to first order, on a structure that the potential relaxed and DFT didn't; a mean over directions"], "in_general": "The potential, not DFT, relaxes the crystal, whose phonons are calculated with it pulled and pushed. Grüneisen's relation gives the expansion, at the volume of 0 K. A potential's phonons can change erratically with strain. Which axis expands most is often wrong. The potential gives the forces and stresses. Our own scripts relax the crystal and take its compliance and force constants by finite differences, phonopy interpolates those, and the scripts sum over the modes.", "caveats": ["The phonons are on a dense mesh, with the crystal pulled and pushed a little. The axes are those of its cell in P6_3/mmc, with a = 3.11 and c = 14.03 Å. The values along them are very unsure: the length of our pulls alone can part two equivalent directions by 10 × 10⁻⁶/K, as it did when hcp Zr was treated as orthorhombic.", "In our test PET-OMAD ranked the axes rightly for only 11 of 22 crystals. It leaves out electrons, spins, defects, melting and other changes of phase, and any anharmonicity beyond the modes' shift with strain.", "This first-order formula was chosen here over the full quasi-harmonic one because it matched measured expansions better, and this crystal may have been among those compared."]}, "notes": ["Thermal expansion, quasi-harmonic to first order, in the learned potential PET-OMAD, which learned PBEsol. The potential itself relaxed the crystal, to 14.66 Å³ per atom, and every value here is for that structure, which DFT didn't relax. The phonons are on a dense mesh, with the crystal pulled and pushed a little. The axes are those of its cell in P6_3/mmc, with a = 3.11 and c = 14.03 Å. The values along them are very unsure: the length of our pulls alone can part two equivalent directions by 10 × 10⁻⁶/K, as it did when hcp Zr was treated as orthorhombic. In our test PET-OMAD ranked the axes rightly for only 11 of 22 crystals. It leaves out electrons, spins, defects, melting and other changes of phase, and any anharmonicity beyond the modes' shift with strain."], "values": {"mean_linear_thermal_expansion_at_300_K_by_a_learned_potential_in_10⁻⁶/K": 8.2, "mean_linear_thermal_expansion_from_300_to_1000_K_by_a_learned_potential_in_10⁻⁶/K": 9.1, "mean_Grüneisen_parameter_at_300_K_by_a_learned_potential": 1.35, "thermal_pressure_coefficient_at_300_K_by_a_learned_potential_in_MPa/K": 3.08, "Reuss_bulk_modulus_at_300_K_by_a_learned_potential_in_GPa": "123.8 (and 127.2 at 0 K without vibrations)", "heat_capacity_at_constant_pressure_at_300_K_by_a_learned_potential_in_J/(K·mol_of_atoms)": 20.4, "thermal_expansion_along_a_at_300_K_by_a_learned_potential_in_10⁻⁶/K": 6.2, "thermal_expansion_along_b_at_300_K_by_a_learned_potential_in_10⁻⁶/K": 6.2, "thermal_expansion_along_c_at_300_K_by_a_learned_potential_in_10⁻⁶/K": 12.1}, "structure": {"cell": {"a": 3.132, "c": 14.138}, "sites": [["Ti", "4f", "1/3", "2/3", 0.5785], ["In", "2c", "1/3", "2/3", 0.25], ["C", "2a", 0, 0, 0]], "relaxed_in": "r²SCAN", "starting_structure": "a calculated one from the Materials Project"}, "notes_on_the_results": {"notes": ["At 300 K the mean linear coefficient is 8.2 × 10⁻⁶/K: 6.2 across c and 12.1 along c. The mean coefficient is 4.6 at 100 K, 7.1 at 200 K, 8.7 at 400 K, 9.0 at 500 K, 9.3 at 700 K, 9.5 at 1000 K and 9.5 at 1300 K, and averages 9.1 from 300 to 1000 K. The modes and the stiffness are kept as at 0 K, so a real crystal's coefficient usually rises further when hot.", "At 300 K the coefficient is the mean Grüneisen parameter, 1.35, times the heat capacity, 2.27 J/(K cm³), over three times the bulk modulus, 125.5 GPa by Reuss's bound, all at the volume that zero-point motion gives at 0 K. The first two multiply to the thermal pressure coefficient, by which the pressure rises at fixed volume: 3.08 MPa/K.", "The lowest third of the modes, at 120 cm⁻¹ on average and with 74% of their kinetic energy on In, have a Grüneisen parameter of 1.79, and add 4.3 × 10⁻⁶/K to the mean coefficient. For the middle third (264 cm⁻¹, 96% on Ti) those are 1.11 and 2.4, and for the highest (548 cm⁻¹, 69% on C) 1.00 and 1.4.", "If the cell were held, the thermal pressure would grow by 2.77 across c and 3.55 along c, in MPa/K. The compliances that turn that into strain, at the volume of 0 K, are S₁₁ + S₁₂ = 3.23, S₁₃ = −0.78 and S₃₃ = 4.63 per TPa.", "Zero-point motion changes the static crystal's volume by +0.55%, and warming to 300 K by a further +0.47%. That takes the bulk modulus from the static crystal's 127.2 GPa to 123.8. The heat capacity at 300 K is 20.2 J/(K·mol of atoms) at constant volume, and 20.4 at constant pressure."]}, "run_times": {"this_calculation": ["The learned potential PET-OMAD, relaxation (8 atoms): 12 s on 4 vCPUs (AMD EPYC).", "The learned potential PET-OMAD, relaxation, and quasi-harmonic phonons in supercells (8-atom unit cell): 1.9 min on 4 vCPUs (AMD EPYC).", "Together these used 8.4 vCPU-minutes."]}}